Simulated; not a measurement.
{"formula": "Y2(CN2)3", "space_group": "C2/m", "property": "Seebeck coefficient against doping and temperature", "of": {"carriers": "holes"}, "method": {"name": "Boltzmann equation at a constant relaxation time, on r²SCAN's bands with spin–orbit coupling", "program": "The DFT code and BoltzTraP2 26.3.1", "known_error": "In our only tests with gaps over 1 eV in r²SCAN, on three oxides and TiCoSb, whose gaps reach 2.2 eV, it fell short of all 14 measured coefficients, typically by a third."}, "notes": ["BoltzTraP2 interpolated the bands from 517 k-points that symmetry leaves distinct, and misses further points near the edges by about 1 meV.", "Each mass is that of one parabolic band with as many holes and the same conductivity or Seebeck coefficient.", "While one sign of carrier conducts, the coefficient depends on how the relaxation time changes with energy, and not on its length. The second set of values has scattering in proportion to the density of states, which in doped crystals missed measurements by more, nearly always falling short, and sometimes had the wrong sign.", "Doping only moves the Fermi level in the static crystal's bands, which is crude at 10²¹ per cm³. Phonon drag and polarons are left out, and whether the crystal can be so doped or so heated isn't calculated.", "The remaining notes are on the crystal's structure and ground state.", "The gap in r²SCAN is typically 20 to 30% too narrow, by our tests."], "caution": "Some of these results are doubtful; see the notes after them.", "structure": {"cell": {"a": 14.299, "b": 3.779, "c": 5.219, "beta": 95.94}, "sites": [["Y", "4i", 0.1342, 0, 0.5704], ["C", "2a", 0, 0, 0], ["C", "4i", 0.3284, 0, 0.9057], ["N", "4i", 0.0119, 0, 0.2354], ["N", "4i", 0.31, 0, 0.6682], ["N", "4i", 0.3434, 0, 0.1376]], "relaxed_in": "r²SCAN", "starting_structure": "a calculated one from the Materials Cloud three-dimensional crystals database, as copied in the data set Massive Atomic Diversity"}, "values": {"net_doping_per_cm3": [1e+18, 1e+19, 1e+20, 1e+21], "seebeck_coefficient_microvolt_per_K": {"300 K": [631, 433, 238, 74], "600 K": [713, 514, 318, 136], "900 K": [762, 564, 366, 177]}, "seebeck_coefficient_with_scattering_by_density_of_states_microvolt_per_K": {"300 K": [592, 394, 202, 31], "600 K": [664, 466, 269, 82], "900 K": [712, 514, 316, 127]}, "seebeck_coefficient_by_axis_microvolt_per_K": {"best conducting": {"300 K": [633, 435, 241, 78], "600 K": [713, 515, 318, 133], "900 K": [754, 556, 358, 164]}, "second": {"300 K": [621, 423, 226, 45], "600 K": [692, 494, 297, 118], "900 K": [760, 561, 365, 188]}, "third": {"300 K": [633, 435, 240, 106], "600 K": [777, 579, 386, 230], "900 K": [868, 670, 473, 288]}}, "conductivity_over_relaxation_time_1e18_per_ohm_m_s": {"300 K": [0.015, 0.15, 1.4, 12], "600 K": [0.012, 0.12, 1.2, 9.8], "900 K": [0.0094, 0.094, 0.93, 8.2]}, "conductivity_over_relaxation_time_by_axis_1e18_per_ohm_m_s": {"best conducting": {"300 K": [0.035, 0.35, 3.4, 28], "600 K": [0.028, 0.28, 2.8, 24], "900 K": [0.022, 0.22, 2.2, 19]}, "second": {"300 K": [0.0082, 0.082, 0.79, 5.2], "600 K": [0.0057, 0.057, 0.55, 4.0], "900 K": [0.0042, 0.042, 0.41, 3.5]}, "third": {"300 K": [0.0016, 0.016, 0.15, 1.3], "600 K": [0.0015, 0.015, 0.15, 1.6], "900 K": [0.0018, 0.018, 0.19, 2.0]}}, "fermi_level_below_the_valence_band_top_eV": {"300 K": [-0.13, -0.07, -0.01, 0.1], "600 K": [-0.32, -0.2, -0.08, 0.08], "900 K": [-0.53, -0.35, -0.17, 0.03]}, "conductivity_mass_in_electron_masses": {"300 K": [1.9, 1.9, 1.9, 2.4], "600 K": [2.4, 2.4, 2.4, 2.9], "900 K": [3.0, 3.0, 3.0, 3.4]}, "seebeck_mass_in_electron_masses": {"300 K": [2.9, 2.9, 2.9, 2.5], "600 K": [2.7, 2.7, 2.7, 2.7], "900 K": [2.7, 2.7, 2.7, 2.6]}, "highest_power_factor_over_relaxation_time_1e10_W_per_m_K2_s": {"300 K": 9.4, "600 K": 19, "900 K": 26}, "doping_at_that_power_factor_per_cm3": {"300 K": 3e+20, "600 K": 7e+20, "900 K": 1e+21}, "seebeck_coefficient_at_that_power_factor_microvolt_per_K": {"300 K": 164, "600 K": 166, "900 K": 177}, "gap_of_these_bands_eV": 2.78}, "ground_state": {"method": "r²SCAN", "program": "dft", "energy_above_hull_meV_per_atom": 0, "magnetic_order": "none"}, "notes_on_the_results": {"notes": ["The bands have a gap of 2.78 eV, against a gap of 2.78 eV without spin–orbit coupling.", "Within 0.3 eV of their top, the valence bands have maxima at the zone-boundary point k = (1, 0, 0) (one valley) and at the zone-boundary point k = (0, 0, 0.5) (one valley, 0.30 eV lower). Here k is in the reciprocal axes of the conventional cell. Valleys with a barrier of under 15 meV between them count as one.", "The values without an axis are for grains of all orientations side by side. In so low a symmetry the axes are the conductivity's principal ones, which are found anew at each doping and temperature. It can conduct under 5% as well along the third as it does at best, so the coefficient there is of little use.", "The highest power factor is sought among the dopings of 10¹⁷ to 10²¹ per cm³ that give the coefficient the carriers' own sign, and leave the Fermi level within 0.5 eV of the gap. At 900 K it is still rising at one of those limits."]}, "run_times": {"this_property": ["r²SCAN+SOC single point with band energies, 3 runs (11 atoms, 72 k-points): from 18 s (bands at 86 k-points) to 60 s (bands at 257 k-points) on 16 vCPUs (AMD EPYC), summing to 2.2 min.", "BoltzTraP2, band interpolation and Boltzmann transport (11 atoms, 5 bands, 517 irreducible k-points): 7 s on 4 vCPUs (AMD EPYC).", "BoltzTraP2, band interpolation and search for valleys (11 atoms, 5 bands, 517 irreducible k-points): 7 s on 4 vCPUs (AMD EPYC).", "Together these used 36 vCPU-minutes."]}}